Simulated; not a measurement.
{"formula": "MoO3", "space_group": "Cmcm", "property": "thermal expansion", "method": {"name": "harmonic phonons by finite displacements in r²SCAN+rVV10", "program": "Our DFT code for the forces and phonopy 4.13 for the interpolation, with our own scripts for the force constants and sums", "known_error": "In our tests of r²SCAN, 11 of 136 crystals with a measured structure had an imaginary mode, and in 7 crystals whose lowest mode was at 20i to 73i cm⁻¹, VASP's lay within 9 cm⁻¹ of it."}, "caution": "The crystal's structure or ground state is in some doubt; see the notes after the results.", "structure": {"cell": {"a": 3.744, "b": 14.083, "c": 3.725}, "sites": [["Mo", "4c", 0, 0.1058, 0.25], ["O", "4c", 0, 0.2239, 0.25], ["O", "4c", 0, 0.5847, 0.25], ["O", "4c", 0, 0.931, 0.25]], "relaxed_in": "r²SCAN+rVV10", "starting_structure": "a calculated one from the Materials Project"}, "values": {"mean_linear_expansion_at_300_K_1e-6_per_K": null}, "ground_state": {"method": "r²SCAN+rVV10", "program": "our DFT code", "energy_above_hull_meV_per_atom": 47, "magnetic_order": "none"}, "notes_on_the_results": {"notes": ["No expansion was calculated, since the quasi-harmonic approximation needs every phonon to be real.", "There are imaginary modes at 5 of the 6 wavevectors that were calculated. The lowest calculated mode is 289i cm⁻¹ at Γ. It has 70% of its kinetic energy on O and 30% on Mo, and moves the atoms mostly along a. O moves furthest. So the crystal would distort at 0 K.", "The remaining notes are on the crystal's structure and ground state.", "The crystal lies 47 meV per atom above another structure of this formula, in space group P2_1/c.", "In r²SCAN+rVV10, a gap as narrow as this crystal's is often half the real one, or less."]}, "run_times": {"this_property": ["Our DFT code, r²SCAN+rVV10 single point (8 atoms, 512 k-points): 11 s on 4 vCPUs (AMD EPYC).", "Our DFT code, r²SCAN+rVV10 single point, 34 runs: from 9 s (8 atoms, 512 k-points) to 19 s (16 atoms, 256 k-points) on 16 vCPUs (AMD EPYC), summing to 8.7 min.", "Our DFT code, r²SCAN DFPT permittivity and Born charges with their ground state (8 atoms, 280 k-points, 1,620-point k-mesh for the density and further k-points of its own for the field's response): 44 s on 16 vCPUs (AMD EPYC).", "phonopy, phonon spectrum and thermal properties from given force constants (8 atoms): 3 s on 4 vCPUs (AMD EPYC).", "phonopy, phonon density of states from given force constants (8 atoms): 2 s on 4 vCPUs (AMD EPYC).", "Together these used 2.5 vCPU-hours."]}}